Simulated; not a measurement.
{"formula": "Sr2Pd15Bi2", "space_group": "R-3m", "property": "electric field gradients and quadrupole couplings", "method": {"name": "r²SCAN", "program": "our DFT code", "known_error": "In our tests on 74 crystals, 83 quadrupole couplings of various elements lay typically 10% from the measured ones, and within 25% four times in five, though small ones can be far off."}, "notes": ["The gradients are for atoms at rest. Vzz is the tensor's principal value of largest size. A coupling is the size of eQVzz/h, for the isotope's tabulated quadrupole moment Q (Stone, IAEA, INDC(NDS)-0833, 2021, and for Bi arXiv:2503.19488). A site's number counts its element's sites in the structure's order. The gradients are calculated with harder PAW data than usual, which can change the gradients at elements other than Bi by about a tenth.", "Spin–orbit coupling is left out, which can move the gradients at and beside Bi. In our tests it moved some heavy elements' by next to nothing, and Bi's in Bi₂Se₃ by over half."], "caution": "Some of these results are doubtful; see the notes after them.", "structure": {"cell": {"a": 9.354, "c": 13.794}, "sites": [["Sr", "6c", 0, 0, 0.3559], ["Pd", "9d", 0.5, 0, 0.5], ["Pd", "18f", 0.3077, 0, 0], ["Pd", "18h", 0.1644, 0.8356, 0.4882], ["Bi", "6c", 0, 0, 0.1087]], "relaxed_in": "r²SCAN", "starting_structure": "a calculated one from the Alexandria database"}, "values": {"sites": {"Sr": {"Vzz_1e21_V_per_m2": 5.25, "asymmetry": 0.0, "isotope": "87Sr", "quadrupole_coupling_size_MHz": 38.7, "highest_NQR_line_MHz": 6.45}, "Pd1": {"Vzz_1e21_V_per_m2": 6.1, "asymmetry": 0.25, "isotope": "105Pd", "quadrupole_coupling_size_MHz": 97.4, "highest_NQR_line_MHz": 28.9}, "Pd2": {"Vzz_1e21_V_per_m2": 2.4, "asymmetry": 0.93, "isotope": "105Pd", "quadrupole_coupling_size_MHz": 38.4, "highest_NQR_line_MHz": 10.3}, "Pd3": {"Vzz_1e21_V_per_m2": 5.92, "asymmetry": 0.59, "isotope": "105Pd", "quadrupole_coupling_size_MHz": 94.4, "highest_NQR_line_MHz": 26.7}, "Bi": {"Vzz_1e21_V_per_m2": -4.88, "asymmetry": 0.0, "Vzz_axis": "along c (towards a neighbouring Bi)", "isotope": "209Bi", "quadrupole_coupling_size_MHz": 49.8, "highest_NQR_line_MHz": 8.3}}}, "ground_state": {"method": "r²SCAN", "program": "our DFT code", "energy_above_hull_meV_per_atom": 78, "magnetic_order": "none"}, "notes_on_the_results": {"notes": ["By Löwdin's projections, Bi's p orbital along the axis of Vzz holds 0.96 electrons, and the two across it 0.98 each on average. These counts move charge from anions to cations, so they compare only between sites with like neighbours, and to about 0.03 electron. In our tests an imbalance of under 0.2 electron followed the gradient poorly.", "The gradient at Pd1, Pd2 and Pd3 is what is left of large parts that cancel. In our repeats of gradients over 0.3 × 10²¹ V/m² that passed our other checks, our DFT code's and VASP's sizes differed by over a quarter at 3 of 36 sites of Pd and 12 of 55 of Pt.", "At Sr, Pd1, Pd2 and Pd3, a coarser mesh of k-points may change the gradient by up to a quarter, or by 0.04 × 10²¹ V/m² where it is small.", "Where the asymmetry is near 1, Vzz's sign and axis say little."]}, "run_times": {"this_property": ["Our DFT code, r²SCAN single point with electric field gradients, 2 runs (19 atoms, 800 eV cutoff): 60 s (7×7×7 k-mesh) and 2.0 min (9×9×9 k-mesh) on 16 vCPUs (Intel Xeon).", "Our DFT code, r²SCAN single point (19 atoms, 7×7×7 k-mesh): 43 s on 16 vCPUs (Intel Xeon).", "Together these used 59 vCPU-minutes."]}}